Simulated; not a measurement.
{"formula": "Cd3(C4O4)2(OH)2", "space_group": "C2/m", "property": "refractive index and optical absorption", "method": {"name": "r²SCAN+rVV10 by independent particles, moved to HSE06's gap, without excitons, local fields, phonons or spin–orbit coupling", "program": "dft", "known_error": "In our tests on 54 crystals with direct gaps over 1.2 eV, it missed the refractive index measured below the gap by 3% on average, while Abbe numbers were about a quarter too high, and absorption near the edge was often only half the measured."}, "notes": ["Local fields, which are strong in a molecule or a molecular ion, would lower the index most along its bonds, and can halve the birefringence, though they hardly changed a carbonate's.", "The onsets share the error of HSE06's gap. In our tests on 150 semiconductors to which it gave 1 to 4 eV, HSE06 missed the measured gap by 0.3 eV on average, and was up to about 1 eV too narrow in ionic ones.", "The remaining notes are on the crystal's structure and ground state.", "The gap of an oxide of Zn, Cd, In or tetravalent Sn in r²SCAN+rVV10 is often half the real one."], "structure": {"cell": {"a": 13.026, "b": 7.18, "c": 12.684, "beta": 116.44}, "sites": [["Cd", "4e", 0.25, 0.25, 0], ["Cd", "4f", 0.25, 0.25, 0.5], ["Cd", "4i", 0.2092, 0, 0.2152], ["H", "4i", 0.0796, 0, 0.9678], ["H", "4i", 0.3658, 0, 0.4417], ["C", "4i", 0.3723, 0, 0.7353], ["C", "4i", 0.4748, 0, 0.1145], ["C", "8j", 0.0099, 0.103, 0.6363], ["C", "8j", 0.0537, 0.3562, 0.1848], ["C", "8j", 0.1243, 0.1013, 0.7355], ["O", "4i", 0.161, 0, 0.021], ["O", "4i", 0.2829, 0, 0.4078], ["O", "4i", 0.2844, 0, 0.6374], ["O", "4i", 0.3768, 0, 0.0277], ["O", "8j", 0.0544, 0.1837, 0.1756], ["O", "8j", 0.0579, 0.2297, 0.4189], ["O", "8j", 0.1914, 0.2272, 0.7989]], "relaxed_in": "r²SCAN+rVV10", "starting_structure": "a measured one from the Crystallography Open Database"}, "values": {"refractive_index_at_long_wavelengths": 1.9, "electronic_permittivity": 3.61, "refractive_index_at_589_nm": 1.97, "refractive_index_at_589_nm_by_polarisation": {"at 26° from c": 1.62, "at 53° from a": 2.12, "along b": 2.13}, "birefringence_at_long_wavelengths": 0.442, "birefringence_at_589_nm": 0.509, "abbe_number": 17, "onset_of_direct_absorption_at_1_per_μm_eV": 4.01, "onset_above_band_gap_eV": 0.68, "onset_of_direct_absorption_at_10_per_μm_eV": 4.37, "direct_absorption_at_589_nm_per_μm": 0, "efficiency_of_an_ideal_solar_cell_0.5_μm_thick_by_direct_absorption_percent": 0.3}, "ground_state": {"method": "r²SCAN+rVV10", "program": "dft", "energy_above_hull_meV_per_atom": 313, "magnetic_order": "none"}, "notes_on_the_results": {"notes": ["Every transition is moved up by 0.98 eV, which makes the least direct gap 3.33 eV, as in HSE06. That is also its band gap.", "The transition across r²SCAN+rVV10's least direct gap, at Γ, is forbidden or nearly so: its Kane energy 2|p|²/m is under 0.01 eV. The first transition at that point whose mean Kane energy is 1 eV or more lies 1.08 eV higher.", "Direct absorption that is under 1 per μm, but can still matter in a thick piece, begins at the least direct gap of 3.33 eV.", "Some polarisation reaches 1 per μm at 3.93 eV, and at 4.31 eV all of them do, a spread of 0.38 eV. The first polarisation lies at 58° from a and the last at 17° from c, 75° apart.", "Up to 10 eV, the mean ε₂, smoothed by 0.1 eV, has peaks of 8.0 at 4.8 eV and 3.3 at 8.3 eV."]}, "run_times": {"this_property": ["HSE06 single point with band energies (46 atoms, 24 k-points, bands at 3 k-points): 39 s on 32 vCPUs (AMD EPYC).", "r²SCAN+rVV10 single point with independent-particle optics (46 atoms, 32 k-points, 276 bands, k·p interpolation between the k-points): 47 s on 16 vCPUs (AMD EPYC).", "r²SCAN+rVV10 single point with independent-particle optics (46 atoms, 32 k-points, 1 k-point for the optics, 62 empty bands): 30 s on 16 vCPUs (AMD EPYC).", "Together these used 41 vCPU-minutes."]}}